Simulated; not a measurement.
{"property": "how strain changes a hop's barrier", "host": "bixbyite In2O3", "formula": "In2O3", "defect": "an interstitial Ar", "symbol": "Ar_i", "method": "Plane-wave PAW DFT, in a supercell of 160 sites with one k-point away from Γ, Gaussian smearing of 0.01 eV and no symmetry, at 0 K and without vibrations, dispersion or spin–orbit coupling. The starts are the lowest form and the highest saddle of the lowest path for long-range travel that a search with elastic bands had found in r²SCAN, without strain and with an older build. r²SCAN relaxed the atoms to 0.005 eV/Å without strain, and to 0.01 at each strain of the series. The saddle, to twice those forces, came from a minimum-mode search that tested its curvature and order once but not its ends, and was mostly followed by relaxations across that mode and our own Newton steps along it. HSE06 and PBEsol each moved the atoms again, without strain. Each method has its own lattice and elastic constants, and its cutoff's middle is 570 eV in r²SCAN, 510 eV in HSE06 and 510 eV in PBEsol. Each relaxed cell was searched for lower electronic states. A strained one starts from the unstrained structure and magnetic order, so another form may come lower under strain. Dipoles come from the stress less the perfect supercell's, averaged over the defect's own symmetry.", "known_error": "This kind missed its check against measurements. The main methods missed five measured migration volumes, all small, by 93% of their mean size on average. Only one was in a host with a gap, germanium, where r²SCAN has the right sign but over twice the size. No saddle's anisotropy was checked. A migration volume can depend on the supercell's size, mostly in oxides and Ge. In r²SCAN a larger supercell changed 13 of 77 migration volumes by over 10% and 0.5 Å³, with a median of 19% among those. Ten of them were among the 32 in oxides, and two among the five in Ge.", "definitions": "Strain and stress are positive in tension. The conventional cell's a lies along x and its b in the plane of x and y, and tensors are listed as xx, yy, zz, yz, xz and xy. The elastic dipole is minus the formation energy's slope in the strain, with the atoms' chemical potentials fixed. The relaxation volume is that energy's slope in the pressure, where 1 Å³ is 6.24 meV/GPa. It's the crystal's change of volume at a fixed number of sites. An atom's listed neighbours are only its nearest, and may leave out bonds that are over about a tenth longer. The barrier is the saddle's energy over the lowest form's, which needn't lie beside it, and leaves out the defect's formation. The migration dipole is the saddle's less the mean over the lowest form's orientations, and a positive migration volume means that pressure raises the barrier. Under biaxial strain the crystal is a film on the named plane with a free face, and under uniaxial stress a bar along the named direction with free sides, both by linear elasticity. Slopes are for the printed orientation under each equivalent plane or direction. The series takes at each sign the one that lowers the energy most, as if the defect could turn, and does so for the form and the saddle separately, so it gives the easiest copy of this hop, which needn't be enough for long-range travel. The barrier's slopes hold only while a strain splits the lowest form's orientations by less than kT.", "notes": ["This charge needn't be the stable one at a given Fermi level."], "host_crystal": {"space_group": "Ia-3", "a_b_c_Å": {"r²SCAN": [10.157, 10.157, 10.157], "HSE06": [10.139, 10.139, 10.139], "PBEsol": [10.161, 10.161, 10.161]}, "volume_per_atom_Å3": {"r²SCAN": 13.1, "HSE06": 13.03, "PBEsol": 13.11}, "bulk_modulus_GPa": {"r²SCAN": 169, "HSE06": 171, "PBEsol": 159}, "elastic_constants_in_r²SCAN_GPa": {"C11": 254, "C12": 127, "C44": 65}, "band_gap_eV": {"r²SCAN": 1.67, "HSE06": 2.64, "PBEsol": 1.04}, "gap_under_pressure_meV_per_GPa": {"r²SCAN": 33.7, "HSE06": 37.1, "PBEsol": 33.1}}, "lowest_form": {"charge": 0, "net_spin_μB": 0, "structure_in_r²SCAN": {"point_group_within_0.1_Å": "3", "in_words": "One Ar lies between the sites, with 3 O at 2.50 to 2.51 Å, 3 In at 2.56 Å and 3 O at 2.83 Å. The host's other largest moves are O by 0.50 Å, O by 0.50 Å, O by 0.49 Å and In by 0.37 Å.", "nearest_atoms_Å": ["Ar 0.00 0.00 0.00", "O -1.16 -0.29 -2.20", "O -0.29 2.20 1.16", "O 2.20 -1.16 0.30", "In -2.07 1.13 -0.98", "In 0.98 -2.07 -1.13", "In 1.13 0.98 2.07", "O -0.42 -0.33 2.78", "O -0.33 -2.78 0.42", "O -2.78 -0.42 0.33"]}, "Bader_charges_and_volumes_in_r²SCAN": "Ar -0.03 e and 15.9 Å³; the perfect host's In +1.96 e and 12.3 Å³; the perfect host's O -1.30 e and 13.6 Å³", "elastic_dipole_eV": {"r²SCAN": [22.5, 22.5, 22.5, 5.7, 5.7, -5.7], "HSE06": [23.2, 23.2, 23.2, 5.9, 5.9, -5.9], "PBEsol": [20.8, 20.8, 20.8, 5.2, 5.2, -5.2]}, "relaxation_volume_Å3": {"r²SCAN": 21.4, "HSE06": 21.7, "PBEsol": 20.9}}, "saddle": {"charge": 0, "net_spin_μB": 0, "structure_in_r²SCAN": {"point_group_within_0.1_Å": "1", "in_words": "One Ar has 1 O at 2.41 Å, 1 In at 2.45 Å, 4 O at 2.64 to 2.89 Å and 1 In at 2.74 Å, and lies 0.92 Å from a site of In, which in the perfect crystal has 6 neighbours at a mean 2.19 Å. One O lies between the sites, with 2 In at 2.06 to 2.08 Å and 1 In at 2.27 Å. One In lies between the sites, with 5 O at 2.07 to 2.39 Å, 1 Ar at 2.45 Å and 2 In at 2.85 to 2.93 Å. A site of O, which in the perfect crystal has 4 neighbours at a mean 2.19 Å, is empty, with 1 Ar at 1.79 Å, 2 In at 2.27 to 2.33 Å and 1 In at 2.52 Å from its middle. A site of O, which in the perfect crystal has 4 neighbours at a mean 2.19 Å, is empty, with 1 Ar at 1.48 Å and 3 In at 2.18 to 2.30 Å from its middle. In all, the count of empty sites is 2, and that of guests and atoms off their own sites 4. The host's other largest moves are In by 0.35 Å, O by 0.34 Å, In by 0.33 Å and O by 0.33 Å.", "nearest_atoms_Å": ["In -0.95 1.46 1.63", "Ar 0.47 0.01 0.24", "O -2.22 0.15 0.28", "O 2.18 -0.78 -1.26", "In 3.24 0.91 -1.64", "In 0.49 -1.76 -1.85", "In -2.37 -1.58 1.39", "O -0.82 2.42 -0.20", "In -2.02 1.05 -1.58", "O -1.17 -0.27 2.80", "O 1.04 2.12 2.13", "In 2.87 -1.65 0.57", "O -3.09 2.40 2.11", "O 1.94 -0.83 2.27", "In -2.76 0.80 3.73", "In -2.38 3.75 0.50"]}, "Bader_charges_and_volumes_in_r²SCAN": "Ar -0.03 e and 18.8 Å³; O -1.30 e and 12.9 Å³; In +1.89 e and 11.4 Å³", "elastic_dipole_eV": {"r²SCAN": [18.4, 28.9, 24.4, -2.0, -6.4, -4.7], "HSE06": [19.0, 29.6, 25.5, -1.6, -7.0, -5.0], "PBEsol": [17.1, 26.7, 22.7, -2.0, -5.9, -4.2]}, "relaxation_volume_Å3": {"r²SCAN": 22.6, "HSE06": 23.2, "PBEsol": 22.3}}, "hop": {"largest_moves_between_its_ends": "Ar by (-2.6, -4.2, -0.9) Å and In by (0.7, 0.7, -0.6) Å", "barrier_eV": {"r²SCAN": 2.64, "HSE06": 2.7, "PBEsol": 2.45}, "migration_dipole_eV": {"r²SCAN": [-4.1, 6.3, 1.8, -2.0, -6.4, -4.7], "HSE06": [-4.2, 6.5, 2.4, -1.6, -7.0, -5.0], "PBEsol": [-3.7, 5.9, 1.9, -2.0, -5.9, -4.2]}, "migration_volume_Å3": {"r²SCAN": 1.3, "HSE06": 1.5, "PBEsol": 1.4}, "slopes_of_the_barrier": {"meV_per_%_of_biaxial_strain": {"(0 0 1)": {"r²SCAN": -4, "HSE06": 0, "PBEsol": -2}, "(0 1 0)": {"r²SCAN": 86, "HSE06": 81, "PBEsol": 76}, "(1 0 0)": {"r²SCAN": -123, "HSE06": -130, "PBEsol": -115}}, "meV_per_%_of_strain_under_uniaxial_stress": {"[1 1 0]": {"r²SCAN": 61, "HSE06": 66, "PBEsol": 55}, "[1 -1 0]": {"r²SCAN": -64, "HSE06": -66, "PBEsol": -57}, "[1 0 -1]": {"r²SCAN": -55, "HSE06": -65, "PBEsol": -53}, "[1 0 1]": {"r²SCAN": 114, "HSE06": 120, "PBEsol": 105}, "[0 1 -1]": {"r²SCAN": -68, "HSE06": -65, "PBEsol": -66}, "[0 1 1]": {"r²SCAN": -16, "HSE06": -23, "PBEsol": -12}}}, "classical_rates_with_an_assumed_prefactor_of_1e13_per_s": {"at_400_°C": {"log10_of_hops_per_s": {"r²SCAN": -6.8, "HSE06": -7.2, "PBEsol": -5.3}, "factor_at_1_GPa_of_pressure": {"r²SCAN": 0.87, "HSE06": 0.85, "PBEsol": 0.86}, "range_of_the_methods_in_decades": 1.9}}}, "agreement_of_the_methods": "Each of the defect's volumes and slopes has 3 methods. Of the 11 that aren't close to zero, they agree on every sign, and their range is a median 12% of the largest size.", "series_in_r²SCAN": {"hydrostatic_pressure": {"volume_change_%": [-1.5, 0.0, 1.5], "pressure_GPa": [2.63, 0.0, -2.44], "lowest_form": {"change_in_formation_energy_meV": [342, 0, -335], "mean_distance_from_Ar_to_its_3_nearest_O_Å": [2.484, 2.505, 2.527]}, "saddle": {"change_in_formation_energy_meV": [360, 0, -357], "mean_distance_from_Ar_to_its_3_nearest_O_Å": [2.574, 2.583, 2.591]}, "barrier_eV": [2.66, 2.642, 2.62]}, "biaxial_strain_on_(0 0 1)_unless_another_is_named": {"strain_%": [-2.0, -1.0, 0.0, 1.0, 2.0], "stress_GPa": [-5.35, -2.6, 0.0, 2.47, 4.81], "volume_change_per_unit_strain": 1.0, "lowest_form": {"change_in_formation_energy_meV": [469, 230, 0, -221, -433], "mean_distance_from_Ar_to_its_3_nearest_O_Å": [2.479, 2.491, 2.505, 2.52, 2.536]}, "saddle": {"plane": ["(0 1 0)", "(0 1 0)", null, "(1 0 0)", "(1 0 0)"], "change_in_formation_energy_meV": [265, 135, 0, -362, -744], "mean_distance_from_Ar_to_its_3_nearest_O_Å": [2.566, 2.578, 2.583, 2.591, 2.598]}, "barrier_eV": [2.438, 2.547, 2.642, 2.501, 2.331]}, "uniaxial_stress_along_[1 1 0]_unless_another_is_named": {"strain_%": [-1.0, 0.0, 1.0], "stress_GPa": [-1.76, 0.0, 1.7], "volume_change_per_unit_strain": 0.34, "lowest_form": {"direction": ["[1 1 0]", null, "[1 -1 0]"], "change_in_formation_energy_meV": [2, 0, -151], "mean_distance_from_Ar_to_its_3_nearest_O_Å": [2.503, 2.505, 2.513]}, "saddle": {"direction": ["[1 0 1]", null, "[0 1 -1]"], "change_in_formation_energy_meV": [-38, 0, -145], "mean_distance_from_Ar_to_its_3_nearest_O_Å": [2.582, 2.583, 2.591]}, "barrier_eV": [2.603, 2.642, 2.648]}}, "run_times": ["r²SCAN relaxation and search for lower states of the perfect supercell, in the DFT code (160 atoms): 91 s on 16 vCPUs (AMD EPYC).", "r²SCAN relaxation and search for lower states, in the DFT code (161 atoms): 121 s on 16 vCPUs (AMD EPYC).", "r²SCAN relaxations and searches for lower states under strain of the perfect supercell, in the DFT code, 8 runs (160 atoms): 141 to 301 s each on 16 vCPUs (AMD EPYC).", "r²SCAN relaxations and searches for lower states under strain, in the DFT code (161 atoms): 669 s on 16 vCPUs (AMD EPYC).", "r²SCAN saddle search and search for lower states, in the DFT code (161 atoms): 1,177 s on 16 vCPUs (Intel Xeon).", "r²SCAN saddle searches and searches for lower states under strain, in the DFT code (161 atoms): 1,577 s on 16 vCPUs (Intel Xeon).", "HSE06 relaxation and search for lower states of the perfect supercell, in the DFT code (160 atoms): 33 s on one H200.", "HSE06 relaxation and search for lower states, in the DFT code (161 atoms): 48 s on one H100.", "HSE06 saddle search and search for lower states, in the DFT code (161 atoms): 37 s on one H100.", "PBEsol relaxation and search for lower states of the perfect supercell, in the DFT code (160 atoms): 94 s on 8 vCPUs (AMD EPYC).", "PBEsol relaxation and search for lower states, in the DFT code (161 atoms): 245 s on 8 vCPUs (Intel Xeon).", "PBEsol saddle search and search for lower states, in the DFT code (161 atoms): 491 s on 8 vCPUs (Intel Xeon)."]}